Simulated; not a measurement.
{"formula": "Li3LaNp2S6", "space_group": "C2/m", "property": "refractive index and optical absorption", "method": {"name": "r²SCAN by independent particles, moved to HSE06's gap, without excitons, local fields, phonons or spin–orbit coupling", "program": "dft", "known_error": "We have no test on magnets, and in our tests on 54 other crystals with direct gaps over 1.2 eV, it missed the refractive index measured below the gap by 3% on average."}, "notes": ["In a magnet one shift for all transitions is crude, and those within an ion's own shell, which colour many such crystals, are missing. With Np, spin–orbit coupling could lower the edge by anything from almost nothing to about 1.2 eV, and no value from this spectrum is corrected for that. If p, d or f levels of Np form a band edge, spin–orbit coupling mixes them, which can brighten a weak or forbidden transition, though not one that parity forbids, and can shrink the spread between polarisations. r²SCAN misplaces the f levels of La and Np, so the transitions from or to them are unreliable.", "Spin–orbit coupling, which is left out, splits a partly filled f shell, and may change the gap and this spectrum markedly.", "The onsets share the error of HSE06's gap. We have no test on such magnets, and in our tests on four magnetic dioxides of actinides HSE06 missed the measured gap by 0.3 eV on average.", "The remaining notes are on the crystal's structure and ground state.", "A partly filled 5f shell has several states in r²SCAN, and a calculation can end in one that is up to 0.1 eV per atom above the lowest, with another gap and another ranking of the magnetic orders.", "The ground state's moments on neptunium are the spins alone, without the orbital moments that spin–orbit coupling brings. The real moments on neptunium, and their order, may be quite different, or they may vanish.", "r²SCAN puts the filled 5f levels of neptunium too high and the empty ones too low, so the real gap may be much wider than r²SCAN's.", "With spin–orbit coupling a gap in r²SCAN is usually too narrow, so it needn't be nearer the real one than the gap without.", "r²SCAN can choose the wrong magnetic order, or give one to a crystal that really has none."], "caution": "The crystal's structure or ground state is in some doubt; see the notes after the results.", "structure": {"cell": {"a": 7.052, "b": 12.24, "c": 6.607, "beta": 110.65}, "sites": [["Li", "2a", 0, 0, 0], ["Li", "4g", 0, 0.3256, 0], ["La", "2d", 0, 0.5, 0.5], ["Np", "4h", 0, 0.1661, 0.5], ["S", "4i", 0.2433, 0, 0.7556], ["S", "8j", 0.2459, 0.1704, 0.246]], "relaxed_in": "r²SCAN", "starting_structure": "a calculated one from the Alexandria database"}, "values": {"refractive_index_at_long_wavelengths": 2.54, "electronic_permittivity": 6.44, "refractive_index_at_589_nm": 3.04, "refractive_index_at_589_nm_by_polarisation": {"nearly perpendicular to the ab plane": 2.48, "at 4° from b": 3.27, "along a": 3.32}, "birefringence_at_long_wavelengths": 0.394, "birefringence_at_589_nm": 0.839, "abbe_number": null, "onset_of_direct_absorption_at_1_per_μm_eV": 1.82, "onset_above_band_gap_eV": 0.13, "onset_of_direct_absorption_at_10_per_μm_eV": 2.09, "direct_absorption_at_589_nm_per_μm": 10, "efficiency_of_an_ideal_solar_cell_0.5_μm_thick_by_direct_absorption_percent": 24.5}, "ground_state": {"method": "r²SCAN", "program": "dft", "energy_above_hull_meV_per_atom": 41, "magnetic_order": "antiferromagnetic", "kind_of_order_is_decided_in_this_method": false}, "notes_on_the_results": {"notes": ["Every transition is moved up by 0.77 eV, which makes the least direct gap 1.74 eV, as in HSE06. The band gap in HSE06 is 1.70 eV, and without phonons nothing is absorbed between the two.", "The transition across r²SCAN's least direct gap is forbidden or nearly so: its Kane energy 2|p|²/m is under 0.01 eV. The first transition at that point whose mean Kane energy is 1 eV or more lies 2.39 eV higher.", "Some polarisation reaches 1 per μm at 1.81 eV, and at 2.16 eV all of them do, a spread of 0.35 eV. The first polarisation lies at 42° from b and the last nearly perpendicular to the ab plane, 87° apart.", "Up to 9 eV, the mean ε₂, smoothed by 0.1 eV, has peaks of 4.2 at 2.4 eV, 6.8 at 5.7 eV and 9.8 at 7.9 eV.", "Light of 589 nm lies above the direct gap, so the index there is the real part of a complex one, which we haven't tested and which can change fast with the wavelength. The mean index doesn't rise from 656 nm to 486, where it is 3.08 and 2.60, so it has no Abbe number.", "Sunlight (AM1.5G) offers 22.5 mA/cm² above the band gap of 1.70 eV, of which a film 500 nm thick on a mirror, with no reflection at its front, absorbs 19.1. With only the radiative loss of a perfect absorber with that gap, a film's efficiency would be 24.5%.", "The remaining notes are on the crystal's structure and ground state.", "The magnetic order is undecided, since the lowest states are too close to rank with confidence.", "The gap depends on the order: in r²SCAN and on the same k-points, another state, with a net moment of 8.0 μB per formula unit, has a gap that is 0.33 eV narrower."]}, "run_times": {"this_property": ["HSE06 single point with band energies, 2 runs (24 atoms, 18 k-points, bands at 7 k-points, spin-polarised): 6.8 to 12 min each on 32 vCPUs.", "PBEsol+U single point, with its SCF unconverged (24 atoms, 6 k-points, spin-polarised): 2.9 min on 4 vCPUs (Intel Xeon).", "PBEsol+U single point, 2 runs (24 atoms, 6 k-points, spin-polarised): 22 s to 5.7 min each on 4 vCPUs (Intel Xeon).", "PBEsol+U search for the lowest filling of the orbitals (24 atoms, 6 k-points, spin-polarised, light settings): 3.0 min on 4 vCPUs (Intel Xeon).", "r²SCAN single point with independent-particle optics, 2 runs (24 atoms, 96 k-points, spin-polarised): 6.0 min (1 k-point for the optics, 107 empty bands) and 79 min (172 empty bands, k·p interpolation between the k-points) on 16 vCPUs (Intel Xeon).", "Together these used 33 vCPU-hours."]}}